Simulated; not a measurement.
{"formula": "KBS2", "space_group": "R-3c", "property": "band gap", "method": {"name": "HSE06, without phonons or spin–orbit coupling, but for the values that name the coupling", "program": "dft", "known_error": "In our tests on 150 semiconductors to which it gave 1 to 4 eV, HSE06 missed the measured gap by 0.3 eV on average, and was up to about 1 eV too narrow in ionic ones."}, "notes": ["Coordinates of k are in the reciprocal axes of the conventional cell."], "values": {"band_gap_eV": 3.76, "gap_type": "direct", "valence_top_at": "Γ", "conduction_bottom_at": "Γ", "least_direct_gap_eV": 3.76, "band_gap_with_spin_orbit_eV": 3.76}, "structure": {"cell": {"a": 15.622, "c": 8.484}, "sites": [["K", "18e", 0.4509, 0, 0.25], ["B", "18e", 0.1152, 0, 0.25], ["S", "18e", 0.2285, 0, 0.25], ["S", "18e", 0.8806, 0, 0.25]], "relaxed_in": "r²SCAN", "starting_structure": "a measured one from the Crystallography Open Database"}, "ground_state": {"method": "r²SCAN", "program": "dft", "energy_above_hull_meV_per_atom": 0, "band_gap_eV": 3.06, "magnetic_order": "none"}, "notes_on_the_results": {"notes": ["The conduction bands are as low at a point near k = (0.33, 0, 0.13), to within 0.01 eV.", "Spin–orbit coupling doesn't change the gap in r²SCAN on this structure, and so is taken not to change HSE06's."]}, "run_times": {"this_property": ["HSE06 single point with band energies (24 atoms, 3×3×3 k-mesh, bands at 4 k-points): 42 s on 16 vCPUs (AMD EPYC).", "r²SCAN+SOC single point with band energies (24 atoms, 3×3×3 k-mesh, with a search for the band edges over many further k-points): 17 s on 16 vCPUs (AMD EPYC).", "Together these used 16 vCPU-minutes.", "Of these, the runs added for a study of the band edges with spin–orbit coupling (methods run: r²SCAN+SOC) used 4.5 vCPU-minutes.", "A calculation may also rest on runs that weren't added for it."]}}